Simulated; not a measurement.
{"step": "HCl* → Cl* + H*", "face": "Ir(111)", "about": "Part of a network of reactions for the thermal atomic layer deposition of Ir on itself. The slab was cut from the crystal at rev-vdW-DF2's lattice (a = 3.859 Å), and is 11.1 Å thick, with its lowest 67% of atoms held. In rev-vdW-DF2's tests of this slab with Cl, CO and an adatom, a finer k-mesh than the energies' moved an energy of adsorption by up to 0.02 eV (1.0%), a wider cell (where the site was the same) by 0.05 eV (2.3%), and more held layers by 0.06 eV (2.9%), where the percentages are of those energies' mean size.", "method": "Plane-wave PAW DFT in our DFT code. rev-vdW-DF2 made the structures and vibrations, from starts that learned potentials proposed, and r²SCAN+rVV10, optB88-vdW and RPBE are single points on those structures. optB88-vdW is close kin to rev-vdW-DF2, so their agreement shows little, and RPBE has no dispersion, so it binds large fragments too weakly. A star marks what is adsorbed. Each fragment is alone in its cell on a clean face, where a film that grows is crowded and rough. Energies are electronic, with no zero-point energy unless they say so. The slab is Ir96, with its lowest 64 atoms held, in a cell of 1.03 nm² by 27.5 Å, with a dipole correction. Its k-mesh is 2×2 shifted for structures and 3×3 shifted for energies, which are extrapolated from a Gaussian smearing of 0.2 eV. Each energy had a search for lower electronic states. rev-vdW-DF2's also tested for a magnet, and the other methods have spin only where it found one. Wavenumbers are with the slab held still, so by the reduced mass the stretch of a bond to one of its atoms is too low, by up to about half where that atom is much the lighter. Reactants and products are each at their lowest found, and apart, from runs that aren't among those timed here. Free molecules and solids were relaxed in rev-vdW-DF2 too, in cells and meshes of their own, and each method has one cutoff for them and the slab. Atoms count as bonded within 1.22 times the sum of their covalent radii plus 0.1 Å, and hollows of different stacking aren't told apart.", "search": "The learned potential PET-MAD began 18 scans and 40 guesses with the bonds half made, and refined the lowest, which it also tried at 24 other places. Another learned potential climbed from 32 copies of the lowest tops. DFT tried 3 of the lowest paths, and a lower one may exist. Moves between sites and conformers are taken to be faster than the step. One calculator jumped between all these structures, which is the likely cause of any warning on its trajectory's energy.", "known_errors": ["Against 15 barriers of small molecules on Ru, Rh, Ir and NiAl, derived from measurements (three are those of functionals that match molecular beams, one of them RPBE), the mean absolute error was 0.41 eV (46% of the mean size) in rev-vdW-DF2, 0.50 (55%) in r²SCAN+rVV10, 0.35 (39%) in optB88-vdW and 0.16 (18%) in RPBE. On average rev-vdW-DF2 put the 7 from the gas 0.56 eV (77%) too low, the 5 splittings on the surface 0.29 eV (31%) too low and the 3 recombinations 0.28 eV (22%) too high. In rev-vdW-DF2, 29 differences between them of over 0.2 eV (0.87 on average) were 58% off, and 86% had the right sign. So rev-vdW-DF2 missed our pass mark (0.2 eV and 25%, with differences under 50% off and 85% right in sign). RPBE met it. Trends between faces are barely tested. No measured case had a halogen, a precursor or a large ligand, or was on Mo or a silicide.", "A random 162 steps were searched again on PET-MAD alone, about three times as hard and from another seed. In rev-vdW-DF2 its top was over 0.1 eV lower (about 14% of a typical barrier) in 24, and that much higher in 11. Only 10 of the lower ones were converged saddles that lead to the products, and those were at most 0.5 eV lower.", "As a test of the program alone, VASP made r²SCAN+rVV10 single points on the same structures for 1099 steps of smaller fragments without spin. Its barriers differed from our DFT code's by a mean 0.004 eV (0.6% of their mean size), and by at most 0.03."], "outcome": "The top is a saddle that was converged on DFT's forces, with a negative curvature along its mode. DFT relaxations from its two sides gave the structures before and after it. Those could stop at 0.05 eV/Å, so either may be a shelf and no true minimum.", "top_above_the_reactants_eV": {"rev-vdW-DF2": 0.02, "r²SCAN+rVV10": 0.02, "optB88-vdW": 0.03, "RPBE": 0.06, "range": "0.04 eV, of values near zero (0.01 eV without RPBE)"}, "top_above_the_free_molecule_eV": {"rev-vdW-DF2": -0.26, "r²SCAN+rVV10": -0.37, "optB88-vdW": -0.24, "RPBE": 0.27, "range": "0.64 eV, 225% of their mean size (0.13 eV without RPBE)", "signs": "differ, but only by RPBE's"}, "reaction_energy_eV": {"rev-vdW-DF2": -1.17, "r²SCAN+rVV10": -1.36, "optB88-vdW": -1.11, "RPBE": -0.96, "range": "0.40 eV, 35% of their mean size (0.25 eV without RPBE)", "signs": "agree"}, "rates": {"about": "By transition-state theory, at kT/h over the highest in free energy of the top and the two sides, with no tunnelling, diffusion or count of equivalent paths. Where two fragments meet, a constant is per site, and is to be multiplied by both coverages. The adsorbate's atoms vibrate harmonically on a rigid slab, with imaginary modes and those under 50 cm⁻¹ raised to that, which understates the entropy of what is loosely bound.", "°C": [200, 300, 400], "forward": {"rev-vdW-DF2_zero_point_change_to_the_top_eV": -0.05, "rev-vdW-DF2_prefactor_over_the_top_at_300_°C_per_s": "4.5e+11", "log10_rate_constant_per_s": {"rev-vdW-DF2": [12.0, 11.9, 11.9], "r²SCAN+rVV10": [11.9, 11.9, 11.8], "optB88-vdW": [11.8, 11.8, 11.8], "RPBE": [11.6, 11.6, 11.6], "range": [0.4, 0.3, 0.3], "range_without_RPBE": [0.2, 0.1, 0.1]}}, "backward": {"rev-vdW-DF2_zero_point_change_to_the_top_eV": -0.05, "rev-vdW-DF2_prefactor_over_the_top_at_300_°C_per_s": "1.6e+13", "log10_rate_constant_per_s": {"rev-vdW-DF2": [1.0, 3.2, 4.7], "r²SCAN+rVV10": [-1.0, 1.5, 3.3], "optB88-vdW": [1.6, 3.6, 5.1], "RPBE": [2.9, 4.8, 6.1], "range": [3.9, 3.3, 2.8], "range_without_RPBE": [2.6, 2.1, 1.8]}}, "from_the_gas": {"about": "Of an ideal gas that is trapped at every collision, and then either leaves or takes this step, on 15 sites a nm².", "collisions_per_site_and_s_at_10_Pa": [13000.0, 12000.0, 11000.0], "log10_chance_per_collision": {"rev-vdW-DF2": [-0.1, -0.2, -0.3], "r²SCAN+rVV10": [0.0, 0.0, -0.1], "optB88-vdW": [-0.1, -0.2, -0.4], "RPBE": [-5.0, -4.4, -4.0], "range": [5.0, 4.4, 3.9], "range_without_RPBE": [0.1, 0.2, 0.3]}}}, "in_rev-vdW-DF2": {"apart": {"HCl*": "Cl to 1 Ir", "Cl*": "Cl to 3 Ir", "H*": "H to 1 Ir"}, "along_the_path": {"before": {"eV_against_the_top_on_the_structures_mesh": -0.02, "parting_Cl1–H2_Å": 1.3, "bonded": "Cl to 1 Ir"}, "top": {"eV_against_the_top_on_the_structures_mesh": 0.0, "parting_Cl1–H2_Å": 1.37, "bonded": "Cl to 1 Ir"}, "after": {"eV_against_the_top_on_the_structures_mesh": -1.18, "parting_Cl1–H2_Å": 4.21, "bonded": "Cl to 3 Ir; H to 1 Ir"}}, "at_the_top": {"bonds_to_the_slab_Å": {"Cl1–Ir(s)": [2.59]}, "own_bonds_Å": {"Cl1–H2": 1.37}, "bader_charge_e": 0.02, "bader_charges_e": {"Cl1": -0.26, "H2": 0.29}, "work_function_eV": {"clean": 5.75, "with_it": 5.49}, "d_band_centre_of_the_bonded_atoms_when_clean_eV": -2.13, "largest_move_of_a_slab_atom_Å": 0.05, "wavenumbers_cm-1": "114i 67 98 276 287 1796", "structure_Å": "Cl1 0.00 0.00 2.61; H2 1.25 0.01 2.05; Ir(s) -0.42 -0.01 0.05"}}, "notes": ["In RPBE the reactant lies above the free molecule at this structure, so that method's rates here mean little.", "No barrier was sought between the gas and its adsorbed state."], "run_times": ["a search for a fragment's poses with the learned potential PET-MAD (98 atoms): 288 s on 16 vCPUs (AMD EPYC).", "a search for a step's saddles with the learned potential PET-MAD (98 atoms): 979 s on 16 vCPUs (AMD EPYC).", "rev-vdW-DF2 search for a saddle and its ends in our DFT code, with the learned potential PET-MAD choosing the steps, 2 runs (98 atoms): 1,077 to 3,765 s each on 16 vCPUs (AMD EPYC).", "rev-vdW-DF2 relaxation of a slab in our DFT code (96 atoms): 58 s on 16 vCPUs (AMD EPYC).", "rev-vdW-DF2 single point on a slab in our DFT code, with a search for lower electronic states, 3 runs (96 to 98 atoms): 30 to 677 s each on 16 vCPUs (AMD EPYC).", "r²SCAN+rVV10 single point on a slab in our DFT code, with a search for lower electronic states, 2 runs (96 to 98 atoms): 206 to 359 s each on 16 vCPUs (AMD EPYC).", "optB88-vdW single point on a slab in our DFT code, with a search for lower electronic states, 2 runs (96 to 98 atoms): 52 to 107 s each on 16 vCPUs (AMD EPYC).", "RPBE single point on a slab in our DFT code, with a search for lower electronic states, 2 runs (96 to 98 atoms): 39 to 88 s each on 16 vCPUs (AMD EPYC).", "searches for saddles and their ends with a learned potential, and not DFT (98 atoms): 20 s on one shared H100.", "rev-vdW-DF2 force constants of an adsorbate by finite differences in our DFT code (98 atoms): 478 s on 16 vCPUs (AMD EPYC)."]}